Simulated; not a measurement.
{"formula": "MnRhSe2", "space_group": "Pmm2", "property": "one free layer's structure and bands, and the energy to peel it off the crystal", "method": {"name": "r²SCAN+rVV10", "program": "dft", "known_error": "Layers with moments or a Hubbard U are all but untested against measurement, and in our tests of r²SCAN+rVV10 on others its exfoliation energies lay within the wide scatter of measurements for three crystals and 35% under the one measurement for a fourth, and of gapless layers only graphene has been compared, whose work function it put 0.3 eV too low."}, "notes": ["The layer is polar, so its work functions are for its lower face and then its upper one, by the heights in its structure.", "The layer's values leave out spin–orbit coupling.", "The free layer keeps the order of spins that it has within the crystal, and no other was tried.", "r²SCAN can give a metal moments that the real one lacks, so the layer's may be false, and so may the bands that it has with them.", "The shortest contact between the crystal's layers is Se–Se.", "The layer was relaxed with about 14 Å of vacuum between its images, keeping its symmetry, and wasn't tested for distortions or unstable vibrations. Its cell is converged to about 0.3% by its stress, with any steps made between relaxations in fixed cells.", "The space group and the ground state are the bulk crystal's, as are the sizes of the errors in the later notes, though their warnings about the method hold for the layer too.", "The remaining notes are on the crystal's structure and ground state.", "Without a U, r²SCAN+rVV10 can turn an insulating sulfide or selenide with moments into a metal, as r²SCAN did GaV₄S₈ in our tests, though most such metals had no gap in HSE06 either.", "r²SCAN+rVV10 can give a metal moments that are too large, or that the real one lacks, and can choose the wrong order."], "values": {"exfoliation_energy_meV_per_Å2": 27.8, "exfoliation_energy_meV_per_atom": 105, "layer_band_gap_eV": 0.0, "layer_states_at_fermi_level_per_eV_per_atom": 0.84, "layer_work_function_eV": [5.0, 4.77], "layer_step_in_vacuum_level_eV": 0.23, "layer_magnetic_order": "antiferromagnetic", "layer_thickness_between_outermost_nuclei_Å": 2.99, "layer_strain_when_freed_percent": {"least": -1.3, "greatest": 1.4}, "layer_spacing_in_the_crystal_Å": 5.45, "shortest_contact_between_layers_Å": 3.67}, "structure": {"free_layer": {"layer_group_in_its_standard_setting": "pmm2", "cell": {"a": 4.018, "b": 7.512, "gamma": 90.0}, "columns": ["element", "x", "y", "height_Å", "moment_within_its_sphere_μB"], "atoms": [["Mn", 0.5, 0.25, 0.092, -3.45], ["Mn", 0.5, 0.75, 0.092, 3.45], ["Rh", 0.0, 0.0, -0.069, 0.0], ["Rh", 0.0, 0.5, -0.069, 0.0], ["Se", 0.5, 0.0, -1.497, 0.0], ["Se", 0.5, 0.5, -1.497, 0.0], ["Se", 0.0, 0.25, 1.497, 0.13], ["Se", 0.0, 0.75, 1.497, -0.13]], "relaxed_in": "r²SCAN+rVV10"}, "bulk_crystal": {"cell": {"a": 3.805, "b": 3.963, "c": 5.451}, "sites": [["Mn", "1a", 0, 0, 0], ["Rh", "1d", 0.5, 0.5, 0.0181], ["Se", "1b", 0, 0.5, 0.7356], ["Se", "1c", 0.5, 0, 0.2898]], "relaxed_in": "r²SCAN+rVV10", "starting_structure": "a calculated one from the Alexandria database"}}, "ground_state": {"method": "r²SCAN+rVV10", "program": "dft", "energy_above_hull_meV_per_atom": 244, "magnetic_order": "antiferromagnetic"}, "notes_on_the_results": {"notes": ["The cell given is the layer's magnetic one, with 2 times the area of its chemical cell.", "The remaining notes are on the crystal's structure and ground state.", "The crystal's relaxation began in space group Pm with 4 atoms in the primitive cell, and ended within 0.03 Å of the higher symmetry of space group Pmm2."]}, "run_times": {"this_property": ["r²SCAN+rVV10 single point, 5 runs (8 atoms, spin-polarised): from 19 s (112 k-points, cell with vacuum) to 85 s (1,344 k-points) on 16 vCPUs (AMD EPYC), summing to 3.9 min.", "r²SCAN+rVV10 relaxation in a fixed cell, 6 runs (8 atoms, 112 k-points, spin-polarised, cell with vacuum): from 27 s to 31 s (both of those: 4 steps) on 16 vCPUs (AMD EPYC), summing to 2.9 min.", "r²SCAN+rVV10 single point with band energies (8 atoms, 112 k-points, bands at 118 k-points, spin-polarised, cell with vacuum): 38 s on 16 vCPUs (AMD EPYC).", "Together these used 2.0 vCPU-hours."]}}